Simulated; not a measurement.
{"formula": "Sr3AlSb3", "space_group": "Cmce", "property": "vacancy", "of": {"defect": "Sb vacancy", "site": ["Sb", "8f", 0, 0.2126, 0.3929], "charge": 0}, "method": {"name": "r²SCAN+rVV10 supercell, relaxed in a fixed cell", "program": "dft", "known_error": "In 25 pure metals the vacancy's energy was 0.3 eV from the measured one on average and up to 1.1 eV off, and five vacancies other than O's in compounds with a gap were 0.2 to 1.1 eV too low; no alloy or metallic compound was checked, and of magnetic compounds only two oxides, whose O vacancies were 0.3 and 0.9 eV too high."}, "notes": ["It is in a supercell of 84 atoms that repeats every 13.5 Å.", "In the compound the chemical potential of Sb is at most its element's, and wherever it is lower, the vacancy costs less by as much.", "This functional tends to spread electrons that may really be localised, with a distortion and a deep level, and no starting structure was made to localise a single one.", "Only the neutral defect was calculated, though in a crystal with a gap a charged one may cost less.", "An element's sites are numbered in the order in which the structure lists them.", "The values leave out spin–orbit coupling.", "The remaining notes are on the crystal's structure and ground state.", "Without spin–orbit coupling, a narrow gap in r²SCAN+rVV10 of a compound of Sb, Te, Hg or Tl can be too wide as well as too narrow.", "With spin–orbit coupling a gap in r²SCAN+rVV10 is usually too narrow, so it needn't be nearer the real one than the gap without."], "caution": "Some of these results are doubtful; see the notes after them.", "values": {"formation_energy_with_its_atom_put_in_its_element_eV": 3.03, "the_same_with_no_atom_moved_eV": 3.31, "element_as": "rhombohedral Sb (space group R-3m)", "change_of_net_moment_muB": null}, "structure": {"cell": {"a": 20.419, "b": 6.906, "c": 13.525}, "sites": [["Sr", "8f", 0, 0.1888, 0.1466], ["Sr", "16g", 0.1758, 0.1968, 0.8702], ["Al", "8d", 0.4138, 0, 0], ["Sb", "8f", 0, 0.2126, 0.3929], ["Sb", "16g", 0.1605, 0.2114, 0.6223]], "relaxed_in": "r²SCAN+rVV10", "starting_structure": "a calculated one from the Materials Project"}, "ground_state": {"method": "r²SCAN+rVV10", "program": "dft", "energy_above_hull_meV_per_atom": 0, "magnetic_order": "none"}, "notes_on_the_results": {"notes": ["Of the sites that DFT relaxed, the cheapest is Sb1.", "Relaxing moves the nearest atoms: 2 Al by 0.26 Å inwards. The only distance that shortens by 0.4 Å or more, to under 3.6 Å, is Al–Al, from 3.52 to 2.99 Å.", "It has no moment in this cell, where both spins share an odd number of electrons equally, though a lone vacancy would have at least one unpaired. The crystal's gap in r²SCAN+rVV10 is 0.80 eV, and the vacancy leaves 1.0 electrons in the conduction band or near it. Electrons or holes crowd the band of so small a cell, and an estimate of that, 0.17 eV, has been taken off the energy. Even so, the vacancy's energy can lie 0.5 eV from a lone one's.", "A learned potential (PET-OMat) gave DFT its first guesses, and found no other low minimum by pushing the atoms around this vacancy. Also relaxed: Sb2, 0.03 eV higher (its largest move is Al's 0.35 Å and its highest filled level lies about 0.9 eV above the valence band).", "The remaining notes are on the crystal's structure and ground state.", "The ground state's band edges weren't searched for again with spin–orbit coupling, so its gap with that may be too wide."]}, "run_times": {"this_property": ["The learned potential PET-OMat, relaxations of a supercell with a vacancy (83 atoms, 2 defect positions): 75 s on 16 vCPUs (AMD EPYC).", "r²SCAN+rVV10 relaxation in a fixed cell, 4 runs (4 k-points): from 42 s (83 atoms, 5 steps) to 98 s (83 atoms, 7 steps) on 16 vCPUs (AMD EPYC), summing to 4.2 min.", "r²SCAN+rVV10 single point, 10 runs (83 atoms): from 27 s (4 k-points) to 2.9 min (3×3×3 k-mesh) on 16 vCPUs (AMD EPYC), summing to 13 min.", "r²SCAN+rVV10 single point (28 atoms, 81 k-points): 3 s on one H100 GPU.", "Together these used 5.1 vCPU-hours and 3 s of an H100.", "Its runs, timed or not, include those on the perfect crystal, but not any shared ones behind its element's energy."]}}